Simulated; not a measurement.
{"formula": "LaAl3O6", "space_group": "C2/c", "property": "infrared spectrum", "method": {"name": "r²SCAN, from the harmonic vibrations at Γ and the Born charges", "program": "dft", "known_error": "In our tests of r²SCAN on 200 measured infrared and Raman lines of 41 crystals, half of the frequencies were within 1.6% and nine in ten within 7%, soft ones worst, but no intensity was compared with a measurement."}, "notes": ["By symmetry, the optical modes are 14Ag + 16Bg, seen in Raman spectra alone; and 13Au + 14Bu, seen in infrared spectra alone.", "Only a few kinds of bond are examined in naming a mode's motion, so it may also stretch others.", "The lines are at their harmonic, transverse frequencies. Stability away from Γ wasn't calculated. Intensities are areas, averaged over directions and for a mole of the formula as it's written. A relative one has the largest as 100, and is null where symmetry forbids the line. Brackets give the direction of the field that is absorbed. Only the main shares of the kinetic energy are given.", "The remaining notes are on the crystal's structure and ground state.", "The gap in r²SCAN is typically 20 to 30% too narrow, by our tests."], "caution": "Some of these results are doubtful; see the notes after them.", "structure": {"cell": {"a": 10.785, "b": 8.888, "c": 6.23, "beta": 119.04}, "sites": [["La", "4e", 0, 0.1851, 0.25], ["Al", "4e", 0, 0.8084, 0.25], ["Al", "8f", 0.2042, 0.4411, 0.1754], ["O", "8f", 0.103, 0.2841, 0.0214], ["O", "8f", 0.1097, 0.0804, 0.6807], ["O", "8f", 0.1725, 0.4291, 0.4356]], "relaxed_in": "r²SCAN", "starting_structure": "a calculated one from the Alexandria database"}, "values": {"infrared_active_lines": 27, "strongest_line_cm-1": 846, "its_intensity_km_per_mol": 911, "total_intensity_km_per_mol": 7034, "highest_polar_longitudinal_frequency_cm-1": 1017, "lines": [{"frequency_cm-1": 18, "symmetry": "Bg", "relative_intensity": null, "raman_active": true, "kinetic_energy": "La 69%, O 26%"}, {"frequency_cm-1": 82, "symmetry": "Bu (⊥ b)", "relative_intensity": 17, "raman_active": false, "kinetic_energy": "La 52%, O 29%, Al 19%"}, {"frequency_cm-1": 91, "symmetry": "Ag", "relative_intensity": null, "raman_active": true, "kinetic_energy": "La 86%"}, {"frequency_cm-1": 109, "symmetry": "Bg", "relative_intensity": null, "raman_active": true, "kinetic_energy": "O 62%, Al 21%, La 16%"}, {"frequency_cm-1": 128, "symmetry": "Bu (⊥ b)", "relative_intensity": 0, "raman_active": false, "kinetic_energy": "O 85%"}, {"frequency_cm-1": 132, "symmetry": "Bg", "relative_intensity": null, "raman_active": true, "kinetic_energy": "La 59%, O 28%"}, {"frequency_cm-1": 135, "symmetry": "Ag", "relative_intensity": null, "raman_active": true, "kinetic_energy": "O 56%, Al 34%"}, {"frequency_cm-1": 148, "symmetry": "Au (∥ b)", "relative_intensity": 21, "raman_active": false, "kinetic_energy": "La 54%, O 25%, Al 21%"}, {"frequency_cm-1": 158, "symmetry": "Bg", "relative_intensity": null, "raman_active": true, "kinetic_energy": "O 55%, Al 23%, La 22%"}, {"frequency_cm-1": 201, "symmetry": "Ag", "relative_intensity": null, "raman_active": true, "kinetic_energy": "O 57%, Al 43%"}, {"frequency_cm-1": 203, "symmetry": "Bu (⊥ b)", "relative_intensity": 7, "raman_active": false, "kinetic_energy": "O 46%, La 30%, Al 23%"}, {"frequency_cm-1": 203, "symmetry": "Bg", "relative_intensity": null, "raman_active": true, "kinetic_energy": "O 68%, Al 18%"}, {"frequency_cm-1": 206, "symmetry": "Au (∥ b)", "relative_intensity": 0, "raman_active": false, "kinetic_energy": "O 93%"}, {"frequency_cm-1": 219, "symmetry": "Ag", "relative_intensity": null, "raman_active": true, "kinetic_energy": "O 73%, Al 27%"}, {"frequency_cm-1": 266, "symmetry": "Au (∥ b)", "relative_intensity": 3, "raman_active": false, "kinetic_energy": "O 86%"}, {"frequency_cm-1": 276, "symmetry": "Ag", "relative_intensity": null, "raman_active": true, "kinetic_energy": "O 83%, Al 16%"}, {"frequency_cm-1": 277, "symmetry": "Au (∥ b)", "relative_intensity": 4, "raman_active": false, "kinetic_energy": "O 87%"}, {"frequency_cm-1": 279, "symmetry": "Bu (⊥ b)", "relative_intensity": 4, "raman_active": false, "kinetic_energy": "O 73%, Al 18%"}, {"frequency_cm-1": 285, "symmetry": "Bg", "relative_intensity": null, "raman_active": true, "kinetic_energy": "O 59%, Al 40%"}, {"frequency_cm-1": 287, "symmetry": "Bu (⊥ b)", "relative_intensity": 33, "raman_active": false, "kinetic_energy": "O 86%"}, {"frequency_cm-1": 332, "symmetry": "Au (∥ b)", "relative_intensity": 38, "raman_active": false, "kinetic_energy": "O 50%, Al 49%"}, {"frequency_cm-1": 333, "symmetry": "Bg", "relative_intensity": null, "raman_active": true, "kinetic_energy": "O 58%, Al 30%"}, {"frequency_cm-1": 336, "symmetry": "Ag", "relative_intensity": null, "raman_active": true, "kinetic_energy": "O 57%, Al 43%"}, {"frequency_cm-1": 348, "symmetry": "Bu (⊥ b)", "relative_intensity": 41, "raman_active": false, "kinetic_energy": "O 55%, Al 43%"}, {"frequency_cm-1": 353, "symmetry": "Bu (⊥ b)", "relative_intensity": 8, "raman_active": false, "kinetic_energy": "O 50%, Al 47%"}, {"frequency_cm-1": 360, "symmetry": "Bg", "relative_intensity": null, "raman_active": true, "kinetic_energy": "O 67%, Al 32%"}, {"frequency_cm-1": 366, "symmetry": "Ag", "relative_intensity": null, "raman_active": true, "kinetic_energy": "O 81%, Al 18%"}, {"frequency_cm-1": 406, "symmetry": "Ag", "relative_intensity": null, "raman_active": true, "kinetic_energy": "O 75%, Al 24%"}, {"frequency_cm-1": 408, "symmetry": "Bg", "relative_intensity": null, "raman_active": true, "kinetic_energy": "O 80%, Al 17%"}, {"frequency_cm-1": 421, "symmetry": "Bu (⊥ b)", "relative_intensity": 35, "raman_active": false, "kinetic_energy": "O 82%"}, {"frequency_cm-1": 435, "symmetry": "Au (∥ b)", "relative_intensity": 20, "raman_active": false, "kinetic_energy": "O 69%, Al 31%"}, {"frequency_cm-1": 449, "symmetry": "Bu (⊥ b)", "relative_intensity": 73, "raman_active": false, "kinetic_energy": "O 69%, Al 29%"}, {"frequency_cm-1": 472, "symmetry": "Au (∥ b)", "relative_intensity": 0, "raman_active": false, "kinetic_energy": "O 86%"}, {"frequency_cm-1": 475, "symmetry": "Ag", "relative_intensity": null, "raman_active": true, "kinetic_energy": "O 55%, Al 45%"}, {"frequency_cm-1": 501, "symmetry": "Bg", "relative_intensity": null, "raman_active": true, "kinetic_energy": "O 94%"}, {"frequency_cm-1": 520, "symmetry": "Au (∥ b)", "relative_intensity": 2, "raman_active": false, "kinetic_energy": "Al 69%, O 30%"}, {"frequency_cm-1": 535, "symmetry": "Au (∥ b)", "relative_intensity": 3, "raman_active": false, "kinetic_energy": "O 64%, Al 35%"}, {"frequency_cm-1": 537, "symmetry": "Ag", "relative_intensity": null, "raman_active": true, "kinetic_energy": "O 85%"}, {"frequency_cm-1": 541, "symmetry": "Bg", "relative_intensity": null, "raman_active": true, "kinetic_energy": "Al 82%, O 18%"}, {"frequency_cm-1": 595, "symmetry": "Bu (⊥ b)", "relative_intensity": 50, "raman_active": false, "kinetic_energy": "Al 75%, O 25%", "motion": "stretches Al–O"}, {"frequency_cm-1": 597, "symmetry": "Au (∥ b)", "relative_intensity": 14, "raman_active": false, "kinetic_energy": "Al 67%, O 33%", "motion": "stretches Al–O"}, {"frequency_cm-1": 601, "symmetry": "Bg", "relative_intensity": null, "raman_active": true, "kinetic_energy": "Al 70%, O 30%", "motion": "stretches Al–O"}, {"frequency_cm-1": 639, "symmetry": "Bu (⊥ b)", "relative_intensity": 31, "raman_active": false, "kinetic_energy": "Al 84%, O 15%", "motion": "stretches Al–O"}, {"frequency_cm-1": 651, "symmetry": "Ag", "relative_intensity": null, "raman_active": true, "kinetic_energy": "Al 69%, O 30%", "motion": "stretches Al–O"}, {"frequency_cm-1": 693, "symmetry": "Bg", "relative_intensity": null, "raman_active": true, "kinetic_energy": "Al 69%, O 30%", "motion": "stretches Al–O"}, {"frequency_cm-1": 720, "symmetry": "Au (∥ b)", "relative_intensity": 79, "raman_active": false, "kinetic_energy": "O 78%, Al 21%", "motion": "stretches Al–O"}, {"frequency_cm-1": 725, "symmetry": "Bg", "relative_intensity": null, "raman_active": true, "kinetic_energy": "O 72%, Al 28%", "motion": "stretches Al–O"}, {"frequency_cm-1": 760, "symmetry": "Bu (⊥ b)", "relative_intensity": 93, "raman_active": false, "kinetic_energy": "O 73%, Al 27%", "motion": "stretches Al–O"}, {"frequency_cm-1": 761, "symmetry": "Ag", "relative_intensity": null, "raman_active": true, "kinetic_energy": "O 73%, Al 27%", "motion": "stretches Al–O"}, {"frequency_cm-1": 842, "symmetry": "Ag", "relative_intensity": null, "raman_active": true, "kinetic_energy": "O 80%, Al 20%", "motion": "stretches Al–O"}, {"frequency_cm-1": 845, "symmetry": "Bg", "relative_intensity": null, "raman_active": true, "kinetic_energy": "O 77%, Al 23%", "motion": "stretches Al–O"}, {"frequency_cm-1": 846, "symmetry": "Bu (⊥ b)", "relative_intensity": 100, "raman_active": false, "kinetic_energy": "O 75%, Al 25%", "motion": "stretches Al–O"}, {"frequency_cm-1": 859, "symmetry": "Au (∥ b)", "relative_intensity": 8, "raman_active": false, "kinetic_energy": "O 82%, Al 18%", "motion": "stretches Al–O"}, {"frequency_cm-1": 931, "symmetry": "Ag", "relative_intensity": null, "raman_active": true, "kinetic_energy": "O 88%", "motion": "stretches Al–O"}, {"frequency_cm-1": 944, "symmetry": "Au (∥ b)", "relative_intensity": 37, "raman_active": false, "kinetic_energy": "O 85%, Al 15%", "motion": "stretches Al–O"}, {"frequency_cm-1": 960, "symmetry": "Bg", "relative_intensity": null, "raman_active": true, "kinetic_energy": "O 75%, Al 25%", "motion": "stretches Al–O"}, {"frequency_cm-1": 966, "symmetry": "Bu (⊥ b)", "relative_intensity": 51, "raman_active": false, "kinetic_energy": "O 75%, Al 25%", "motion": "stretches Al–O"}]}, "ground_state": {"method": "r²SCAN", "program": "dft", "energy_above_hull_meV_per_atom": 103, "magnetic_order": "none"}, "notes_on_the_results": {"notes": ["The second strongest line, at 760 cm⁻¹, is 93% as strong as the strongest, so a small error could make them change places.", "The Born charges, as means over directions and each element's atoms, are 3.91 for La, 2.62 for Al and −1.96 for O. A line's dipole needn't follow from the mean Born charges, since their principal values run from −2.44 to −1.19 for O.", "The lowest vibration at Γ, at 18 cm⁻¹, is too near zero to tell whether the crystal would distort."]}, "run_times": {"this_property": ["r²SCAN DFPT Γ-point phonons, permittivity and Born charges with their ground state (20 atoms, 36 k-points, further k-points of its own for the field's response): 4.2 min on 4 vCPUs (AMD EPYC 7R43)."]}}